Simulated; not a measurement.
{"property": "core-level binding energies and their shifts (XPS)", "surface": "AlN(10-10), with one NH₂ on each top Al and one H on each top N", "species": "What this step leaves on the surface.", "step": "First ligand exchange, on AlN(10-10), with one NH₂ on each top Al and one H on each top N: AlEt₃ monomer binds at N–H and loses Et as C₂H₆", "equation": "N–H* + AlEt₃ → N–AlEt₂* + C₂H₆", "notation": "A star marks what is bound to the surface. Et is ethyl. AlEt₃ arrives as a monomer. Such compounds can form dimers or chains, and the energies leave out what it takes to part those.", "molecules": ["AlEt₃, triethylaluminium", "C₂H₆, ethane"], "structure_from": "r²SCAN+rVV10 in our DFT code relaxed it, after a search with a learned potential. In that functional the step's energy is -2.70 eV, where a negative one is downhill. That doesn't show that the step occurs, and the product may have lower forms.", "series": ["Core levels after a step on several surfaces: AlEt₃ monomer binds at X–H and loses Et as C₂H₆, changing the surface", "Core levels after a step on AlN(10-10), with one NH₂ on each top Al and one H on each top N: AlL₃ binds at N–H and loses L as HL, changing the ligand L", "Core levels after a step on AlN(10-10), with one NH₂ on each top Al and one H on each top N: AlEt₃ monomer loses one Et after another, the first as it arrives from the gas, changing the number of ligands already lost"], "slab": "The slab was cut from the bulk crystal, with 4 bilayers and the same ending on its back. That and the lowest 2 bilayers are held. The best arrangements from annealing with the learned potential PET-MAD-S were at most 0.01 eV lower in DFT. Here its cell has 49 Al, 60 N, 45 H and 4 C in all, on 0.93 nm², which makes 1.08 of the added species per nm².", "definition": "A binding energy is the energy that takes one electron out of that atom's core shell, with the other electrons relaxed and the nuclei held, as in the main line of an X-ray photoelectron spectrum (XPS). It counts from the clean face's vacuum level, with the substrate's own lines held where they are on the clean face, as spectra are aligned in practice. A measured spectrum counts from the sample's Fermi level, and so lies several eV lower, so it's the distances between the lines here, the substrate's included, that compare with one. A shift is this line less the other, so that a positive one is a higher binding energy. Its initial-state part is the change in the depth of the shell's Kohn–Sham level without a hole, and its final-state part is the rest, which is negative where the hole is better screened. Satellites, multiplets and vibrations are left out.", "method": "Plane-wave PAW DFT in VASP 6.6.1, in r²SCAN, HSE06 and PBEsol, all on that one structure, with a cutoff of 450 eV, real-space projectors, Gaussian smearing of 0.05 eV, the Γ point, and the Coulomb kernel cut off across the vacuum. The PAW files are Al_GW, N_GW, H and C. Each energy is the difference of two self-consistent total energies, with and without the hole (ΔSCF). The hole is spherical and has no spin, and the rest of the core is frozen. The runs have no spin. The electron leaves the slab. Our own classical correction turns the thin slab, with a hole in every cell, into a thick solid with one hole. It treats the hole as a charge in a layered dielectric (after Komsa and Pasquarello, Phys. Rev. Lett. 110, 095505, 2013), whose permittivity is the slab's own answer to a field in r²SCAN. With a hole the bands' fillings are held, with few or no empty bands, so VASP's warnings of too few bands and of their order are expected. The energy is minimised until a step gains under 3 meV, or for at most 16 steps (twice, if those still gain over 30), in PBEsol from the ground state's orbitals, and then in each other functional from the last one's. That aims at the state which grows out of the ground state, though where the hole pulls an empty level down, electrons can drift into it. Charges are Bader's, from critic2, and count the hole's own. They're only a rough guide to a shift, since a hole makes its atom's basin swell, and the border between two atoms of one element moves easily. So a species' gain of Bader electrons overstates what the hole draws from the slab, most of all where its atom is bonded to the surface. A bond here is a distance within about 0.4 Å of the sum of two covalent radii. For H that is 0.3 Å, so a line's fragment may be named without an H that bridges to the surface.", "scale": "The calculation gives only differences, so each functional is made to match one measured line of each element, which no shift depends on: Al 2p3/2 at 72.7 eV from the Fermi level in aluminium (as given by Preobrajenski et al., 2021), with HSE06 made to match r²SCAN on AlCl3 gas instead; C 1s at 290.84 eV in CH4 gas (as given by Wang and Chong, 2025); N 1s at 405.52 eV in NH3 gas (as given by Jana and Herbert, 2023). ", "known_errors": "Our lab check was on OH, water and small molecules on oxides, half of them on TiO₂. r²SCAN missed 14 measured shifts between two lines of one element in one sample by 0.30 eV on average, or 11% of their mean size (HSE06 by 0.31 eV and PBEsol by 0.29 eV), and by 1.1 at most, and had the right sign in 14 of the 14 of 0.2 eV or more. It missed 4 distances between lines of unlike elements by 0.34 eV on average, or 0.16% (HSE06 by 0.26 eV and PBEsol by 0.53 eV), and by 0.5 at most. That met our own marks. It had no case like this one, with such a species on this sort of substrate, so these values' errors may be larger. The scale of Al is set in a metallic crystal, and carries over to other materials less well. On such scales r²SCAN's binding energies of gases were off from measurements by -0.1 to +0.1 eV for Sn, -1.2 to -0.3 eV for Ti, -1.1 to -0.3 eV for Cr, +0.3 to +0.4 eV for Fe and +0.2 to +0.9 eV for Co (at most 0.3%), and no other element was tested. A distance between such a line and another element's has that error too, and shifts between like compounds should be surer. On the molecules by which we chose the PAW files, r²SCAN's shifts differed on average from those of all-electron PySCF, whose whole core relaxes, by 0.15 eV for Al (6%; 6 molecules; 0.09 eV in the final-state part alone), 0.05 eV for C (1%; 10 molecules; 0.03 eV in the final-state part alone) and 0.04 eV for N (1%; 8 molecules; 0.02 eV in the final-state part alone). In tests on a few insulators and semiconductors, a line moved by 0.03 eV on average and 0.16 at most with the holes twice as far apart, at the same coverage (21 holes, in PBEsol); by 0.03 eV on average and 0.10 at most with a thicker slab (9 holes, in PBEsol); by 0.01 eV on average and 0.08 at most with a finer k-mesh (15 holes, in PBEsol); by 0.03 eV on average and 0.13 at most with a cutoff of 600 eV and exact projectors (9 holes, in r²SCAN). Between our thin slabs of one compound, the distance of the substrate's own lines from each other varies by up to about 0.4 eV (0.7 in SrTiO₃). No shift of a surface species from a free molecule was checked against measurements, and such a one also has the error of the face's vacuum level. The lines are for this coverage, and include the field of the species in the other cells. In three PBEsol tests outside metals, a quarter of the coverage moved a line by 0.14 to 0.37 eV, or 14 to 27% of the species' change to the vacuum level. A line also depends on its structure: bonds 0.02 Å shorter moved one molecule's Hf 4f by 0.22 eV.", "substrate": {"about": "Its own lines are of a hole on one atom near the clean slab's middle, which is only 6 Å under its outermost atoms, moved by their initial-state shifts to the mean of that element's atoms there.", "binding_energy_eV": {"Al 2p3/2": {"r²SCAN": 77.44, "HSE06": 77.36, "PBEsol": 77.21}, "N 1s": {"r²SCAN": 400.87, "HSE06": 400.94, "PBEsol": 400.94}}, "electronic_permittivity_in_the_slab's_middle_in_r²SCAN": 4.1, "change_of_the_vacuum_level_from_the_clean_face's_in_r²SCAN_eV": 0.29}, "lines": [{"line": "Al 2p3/2", "atom": "Al1", "which_is": "Al in C4H10Al, bonded to 2 C, and to 2 N of the surface", "atoms_like_it_with_itself": 1, "bond_lengths_ang": {"C": [2.01, 2.02], "surface N": [1.96, 1.96]}, "height_over_the_clean_face's_outermost_heavy_atom_ang": 0.2, "binding_energy_eV": {"r²SCAN": 77.08, "HSE06": 77.02, "PBEsol": 76.92}, "shifts": [{"from": "the substrate's own line", "eV": {"r²SCAN": -0.35, "HSE06": -0.34, "PBEsol": -0.29}, "initial-state_part_in_r²SCAN_eV": -0.57, "final-state_part_in_r²SCAN_eV": 0.22}, {"from": "free AlEt3's Al bonded to 3 C", "eV": {"r²SCAN": -1.82, "HSE06": -1.85, "PBEsol": -1.96}, "initial-state_part_in_r²SCAN_eV": -0.45, "final-state_part_in_r²SCAN_eV": -1.37}], "in_r²SCAN": {"bader_charge_without_and_with_the_hole_e": [2.33, 2.39], "species'_gain_of_bader_electrons_with_the_hole": 0.37, "correction_for_the_hole's_images_already_included_eV": 4.04}}, {"line": "C 1s", "atom": "C2", "which_is": "C in C4H10Al, bonded to 2 H, C and Al", "atoms_like_it_with_itself": 2, "bond_lengths_ang": {"H": [1.1, 1.1], "C": [1.54], "Al": [2.01]}, "height_over_the_clean_face's_outermost_heavy_atom_ang": 1.4, "binding_energy_eV": {"r²SCAN": 287.74, "HSE06": 287.79, "PBEsol": 287.82}, "shifts": [{"from": "free AlEt3's C bonded to 2 H, C and Al", "eV": {"r²SCAN": -1.62, "HSE06": -1.61, "PBEsol": -1.66}, "initial-state_part_in_r²SCAN_eV": -0.42, "final-state_part_in_r²SCAN_eV": -1.2}], "in_r²SCAN": {"bader_charge_without_and_with_the_hole_e": [-0.56, -1.28], "species'_gain_of_bader_electrons_with_the_hole": 0.14, "correction_for_the_hole's_images_already_included_eV": 4.19}}, {"line": "C 1s", "atom": "C3", "which_is": "C in C4H10Al, bonded to 3 H and C", "atoms_like_it_with_itself": 2, "bond_lengths_ang": {"H": [1.09, 1.09, 1.09], "C": [1.54]}, "height_over_the_clean_face's_outermost_heavy_atom_ang": 2.6, "binding_energy_eV": {"r²SCAN": 288.95, "HSE06": 288.96, "PBEsol": 288.92}, "shifts": [{"from": "free AlEt3's C bonded to 3 H and C", "eV": {"r²SCAN": -1.4, "HSE06": -1.39, "PBEsol": -1.44}, "initial-state_part_in_r²SCAN_eV": -0.3, "final-state_part_in_r²SCAN_eV": -1.1}], "in_r²SCAN": {"bader_charge_without_and_with_the_hole_e": [0.0, -1.08], "species'_gain_of_bader_electrons_with_the_hole": 0.12, "correction_for_the_hole's_images_already_included_eV": 4.4}}, {"line": "N 1s", "atom": "N4", "which_is": "surface N bonded to 2 H and Al, and to Al of the species", "atoms_like_it_with_itself": 1, "bond_lengths_ang": {"H": [1.02, 1.03], "Al": [1.88], "species Al": [1.96]}, "hydrogen_bonds": ["donated to N, 2.15 Å from the H", "donated to N, 2.25 Å from the H"], "height_over_the_clean_face's_outermost_heavy_atom_ang": 0.0, "binding_energy_eV": {"r²SCAN": 402.59, "HSE06": 402.62, "PBEsol": 402.51}, "shifts": [{"from": "the substrate's own line", "eV": {"r²SCAN": 1.73, "HSE06": 1.69, "PBEsol": 1.57}, "initial-state_part_in_r²SCAN_eV": 0.73, "final-state_part_in_r²SCAN_eV": 1.0}], "in_r²SCAN": {"bader_charge_without_and_with_the_hole_e": [-1.76, -1.5], "correction_for_the_hole's_images_already_included_eV": 3.95}}, {"line": "N 1s", "atom": "N5", "which_is": "surface N bonded to 3 Al, and to Al of the species", "atoms_like_it_with_itself": 1, "bond_lengths_ang": {"Al": [1.88, 1.89, 1.9], "species Al": [1.96]}, "height_over_the_clean_face's_outermost_heavy_atom_ang": -1.7, "binding_energy_eV": {"r²SCAN": 400.88, "HSE06": 400.95, "PBEsol": 400.95}, "shifts": [{"from": "the substrate's own line", "eV": {"r²SCAN": 0.02, "HSE06": 0.01, "PBEsol": 0.01}, "initial-state_part_in_r²SCAN_eV": -0.01, "final-state_part_in_r²SCAN_eV": 0.03}], "in_r²SCAN": {"bader_charge_without_and_with_the_hole_e": [-2.41, -1.78], "correction_for_the_hole's_images_already_included_eV": 3.79}}], "agreement_of_the_functionals": {"shifts_whose_sign_they_agree_on": 5, "shifts_whose_sign_they_disagree_on": 0, "other_shifts_within_0.1_eV_of_zero_in_one_or_more": 1, "their_mean_span": "0.08 eV, or 7% of the shifts' mean size"}, "clean_face's_top_atoms'_binding_energies_in_r²SCAN_eV": ["N bonded to 2 H and Al, 0.0 Å deep: 401.86", "Al bonded to 4 N, 1.7 Å deep: 77.46", "N bonded to H and 3 Al, 1.8 Å deep: 401.85", "N bonded to 4 Al, 2.7 Å deep: 400.91", "Al bonded to 4 N, 2.7 Å deep: 77.59"], "structure": {"about": "In Å, with z along the outward normal. The atoms with lines are numbered, and the rest of the species and the slab's nearest atoms follow.", "cell_ang": [[10.556, 0.0, 0.0], [-4.685, 8.773, 0.0], [0.0, 0.0, 27.0]], "atoms": ["Al1 0.00 0.00 0.00", "C2 1.57 0.41 1.19", "C3 1.11 1.23 2.40", "N4 -0.92 1.72 -0.21", "N5 0.20 -0.47 -1.89", "H 1.88 1.31 3.18", "H 0.83 2.25 2.13", "H 0.23 0.79 2.88", "H 2.48 0.87 0.77", "H 1.92 -0.56 1.56", "C -0.63 -1.93 2.33", "C -1.22 -1.07 1.20", "H -0.26 -2.90 1.97", "H 0.21 -1.44 2.83", "H -1.37 -2.17 3.10", "H -1.78 -0.26 1.70", "H -1.99 -1.68 0.71", "H -1.81 1.70 0.28", "H -0.31 2.44 0.20", "Al -1.41 -0.67 -2.85", "Al -1.24 2.23 -1.99", "H 0.95 -2.62 0.55", "Al 1.25 0.76 -2.85", "Al 1.10 -2.14 -1.93", "H -2.69 -1.70 -1.07", "H 2.82 1.24 -1.08", "H -3.25 -0.08 0.37", "H 2.02 2.78 0.37", "H 3.60 -1.06 0.50", "H -0.43 -4.02 0.20", "H 2.49 -2.61 0.04", "N 1.53 3.49 -0.15", "H 1.45 4.31 0.44", "H -2.01 -4.45 0.39", "N -2.53 -1.97 -2.04", "N -1.27 -4.29 -0.28", "N -3.74 0.62 -0.16", "N 2.95 0.97 -2.05", "N 1.53 -2.75 -0.26", "N 4.26 -1.25 -0.25", "N 0.41 2.45 -2.87"]}, "run_times": ["the ground state of a slab in VASP, in PBEsol and then r²SCAN and then HSE06, with its answer to a field (158 atoms): 876 s on 16 vCPUs (AMD EPYC).", "a core hole of a slab in VASP, in PBEsol and then r²SCAN and then HSE06, 5 runs (158 atoms): 404 to 549 s each on 16 vCPUs (AMD EPYC, Intel Xeon)."]}